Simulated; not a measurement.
{"property": "binding energies and charge levels of a defect pair", "host": "cubic BN", "formula": "BN", "space_group": "F-43m", "defect": "Be on a site of B next to S on a site of N", "symbol": "Be_B–S_N", "method": "The defects' values and the gaps are calculated by DFT, and not measured. The main ones are the hybrid HSE06's, with PBE0's and r²SCAN's beside them where those were obtained. The program is the DFT code, a plane-wave PAW code, at 420 eV, with one mean-value k-point in each supercell. In every functional the cell is held at r²SCAN's lattice, and the host's sites and the distances between them are r²SCAN's. At each charge r²SCAN relaxed many starts in the small cell (sites, bonds made or broken, spins and random moves), and the best of those in the main cell. HSE06 then relaxed the best few at the charges that might be stable, with further starts where a carrier might settle on one atom. PBE0, whose gap is wider, relaxed HSE06's lowest states again. Charged cells have Kumagai and Oba's correction (Phys. Rev. B 89, 195205), by our own code, with the static permittivity. Band edges are the perfect crystal's in the same functional, a hybrid's from a coarse mesh plus r²SCAN's change to a fine one, and they aren't shifted to the measured gap. As a check of the size, r²SCAN's lowest structures were relaxed again in the large cell. There is no spin–orbit coupling, dispersion term or vibrational energy. Each run's spin is collinear and fixed. Open shells with no net spin were tried only on dangling bonds in a covalent crystal, or where some moments had turned over by themselves. Holes on separate anions were mostly tried only with parallel spins, so their net spin is undecided.", "known_error": "Against 60 measured levels of pairs, most of them in Si and none a deep one in an oxide, this method's HSE06 missed by 0.09 eV on average and by at most 0.42, so close levels or spins may be in the wrong order, and 14 of the 60 came out metastable or at or beyond a band's edge. Against 18 measured binding energies HSE06 missed by 0.21 eV on average and by at most 0.74, nearly always binding too strongly. Other functionals' values weren't checked against measurements. Levels in wide-gap oxides and nitrides are probably less sure, since they move with the share of exact exchange. The large cell moved about 95% of r²SCAN's levels and bindings by 0.09 eV or less, though it tends to move a layered host's further. Searching 61 defects again, with three times the random moves, found a lower state in HSE06 for 5 of them, by 0.2 to 0.5 eV, and at 7 of 183 stable charges.", "definitions": "The two parts are nearest neighbours of their kinds of site, and an interstitial lies beside its partner or on an atom beside it. A binding energy is the separate parts' energy less the pair's, so it's positive where they attract. At a fixed charge the parts share it in the cheapest way that their counted states allow, which may leave a hole (h⁺) or an electron (e⁻) to the crystal. At a given Fermi level each has its own stable charge, and electrons come and go at that level. A neutral defect is the lowest of its neutral state and its charged ones with their carriers given to the crystal, at the band's edge or self-trapped. Each charge has the lowest sites, shape and spin that were found for it, so a level may join states on unlike sites. Levels are thermodynamic. Stable charges, structures and unlabelled values are HSE06's. A level at or just beyond an edge is of a localised state, and may lie inside the real gap, above all where HSE06's is too narrow. Another functional's values are for the same charges, from its own valence band, and may lie outside its own gap. They're left out where no such state was obtained in it, or its lowest isn't counted. A state isn't counted if a carrier has over 30% of its weight spread on the far half of the atoms, so shallow, hydrogen-like levels are missing, and such a donor or acceptor shows as charged across the gap. Nor is one in which the host breaks down at an extreme charge, by joining its anions with more holes than the parts bring or by further atoms leaving their sites, though most that have a milder charge's shape do count, as do most pairs with v_O at +2. Such states weren't searched in full. A state's energy is its cell's less the perfect cell's, with its electrons exchanged at the valence band's top and no reservoir for its atoms. Its nearest atoms are in Å from its middle. An atom's moment is the spin in its share of the cell, which can be a neighbour's dangling bond's. A small v is a vacancy.", "notes_with_values_in_HSE06_unless_they_name_another_method": ["Some of these results are doubtful; see the notes after them."], "band_gap_eV": {"HSE06": 5.79, "PBE0": 6.56, "r2SCAN": 5.0}, "binding_energies": {"at_fixed_charge": [{"reaction": "Be_B(-1) + S_N(+1) → Be_B–S_N(0)", "binding_eV": {"HSE06": 0.78, "PBE0": 0.78, "r2SCAN": 0.74, "r2SCAN_in_the_large_cell": 0.74}}], "by_fermi_level_in_HSE06": [{"fermi_level": "the valence band's top", "reaction": "Be_B(-1) + S_N(+1) → Be_B–S_N(0)", "binding_eV": {"HSE06": 0.78}}, {"fermi_level": "mid-gap", "reaction": "Be_B(-1) + S_N(+1) → Be_B–S_N(0)", "binding_eV": {"HSE06": 0.78}}, {"fermi_level": "the conduction band's bottom", "reaction": "Be_B(-1) + S_N(+1) → Be_B–S_N(0)", "binding_eV": {"HSE06": 0.78}}], "between_neutral_defects_in_HSE06": {"binding_eV": {"HSE06": 6.58}, "with_their_carriers_in_the_crystal": ["Be_B(-1)", "S_N(+1)"]}, "further_apart_in_r2SCAN": {"charge": 0, "about": "Some pairings beyond nearest neighbours, on the nearest pair's kinds of site, each relaxed once at its spin, with no search. A negative energy means that it's bound more strongly.", "pairings": [{"sites_apart_Å": 2.99, "energy_above_the_nearest_pair_eV": {"r2SCAN": -0.01}}]}}, "stable_charges_in_HSE06": [0], "charge_transition_levels": [], "parts_alone": {"Be_B": {"stable_charges_in_HSE06": [-1], "charge_transition_levels": []}, "S_N": {"stable_charges_in_HSE06": [1], "charge_transition_levels": [], "levels_at_or_just_beyond_an_edge_in_HSE06": [{"transition": "(+1/-1)", "above_valence_band_eV": {"HSE06": 5.89, "PBE0": 6.27, "r2SCAN": 5.27, "r2SCAN_in_the_large_cell": 5.28}, "below_conduction_band_in_HSE06_eV": -0.09, "below_conduction_band_in_PBE0_eV": 0.29}]}}, "states": [{"method": "HSE06", "charge": 1, "stable_for_fermi_levels_eV": null, "net_spin_μB": 1, "structure": "One Be lies 0.37 Å from a 4-fold site of B, with 3 N at 1.60 Å and 1 S at 1.91 Å. One S lies on a 4-fold site of N, with 3 B at 1.78 to 1.79 Å and 1 Be at 1.91 Å. Those two atoms are 1.91 Å apart. Its largest moments, in μB, are 0.17 on S.", "energy_eV": {"HSE06": -449.861}, "of_which_Kumagai_Oba_correction_eV": 0.294}, {"method": "HSE06", "charge": 0, "stable_for_fermi_levels_eV": [0.0, 5.79], "net_spin_μB": 0, "structure": "One Be lies 0.30 Å from a 4-fold site of B, with 3 N at 1.61 Å and 1 S at 1.86 Å. One S lies on a 4-fold site of N, with 3 B at 1.78 Å and 1 Be at 1.86 Å. Those two atoms are 1.86 Å apart.", "energy_eV": {"HSE06": -449.962}, "of_which_Kumagai_Oba_correction_eV": 0, "nearest_atoms": ["Be -0.54 -0.54 -0.54", "S 0.54 0.54 0.54", "N -1.34 0.60 -1.34", "N 0.60 -1.34 -1.34", "N -1.34 -1.34 0.60", "B 1.57 -0.48 1.57", "B 1.57 1.57 -0.48", "B -0.48 1.57 1.57"]}], "search": {"charges_tried": [-2, -1, 0, 1, 2], "r2SCAN_relaxations_in_the_small_cell": 211, "r2SCAN_relaxations_in_the_main_cell": 10, "HSE06_relaxations": 4}, "host_crystal": {"lattice": "relaxed in r²SCAN", "primitive_cell_Å": ["1.8048 -1.8048 0.0000", "-1.8048 0.0000 -1.8048", "1.8048 1.8048 0.0000"], "atoms_Å": ["B 0.0000 0.0000 0.0000", "N 0.9024 -0.9024 -0.9024"], "static_permittivity_in_r2SCAN_xx_yy_zz": [6.9, 6.9, 6.9], "supercells": {"small": {"atoms": 96, "nearest_image_Å": 8.8}, "main": {"atoms": 216, "nearest_image_Å": 10.8, "matrix": [[-3, 0, 3], [-3, 0, -3], [-3, -6, -3]], "k_point": [0.23, -0.23, -0.25]}, "large": {"atoms": 512, "nearest_image_Å": 14.4}}}, "notes_on_the_results": {"notes_with_values_in_HSE06_unless_they_name_another_method": ["Be_B(+1) has a state whose carrier is too diffuse for this cell (37% of it is on the far half of the atoms), which isn't counted. As the cell gives it, it would be stable by up to 0.19 eV, so a level near that band may be missing.", "Be_B(0) has a state whose carrier is too diffuse for this cell (32% of it is on the far half of the atoms), which isn't counted. As the cell gives it, it would be stable by up to 0.30 eV, so a level near that band may be missing."]}, "run_times": ["search of many r²SCAN relaxations, four at a time, in the small cell, 9 runs (96 atoms): 391 to 516 s each on 16 vCPUs (AMD EPYC).", "r²SCAN relaxation, in the main cell, 12 runs: 24 to 102 s each on 8 vCPUs (AMD EPYC, Intel Xeon).", "HSE06 band edges, in the primitive cell (2 atoms): 5 s on 32 vCPUs (AMD EPYC).", "r²SCAN band edges, in the primitive cell, 2 runs (2 atoms): 6 to 28 s each on 32 vCPUs (AMD EPYC).", "HSE06 relaxation, in the main cell, 5 runs: 4 to 11 s each on one H100.", "r²SCAN relaxation, in the large cell, 3 runs: 4 to 8 s each on one H100.", "PBE0 relaxation, in the main cell, 3 runs: 4 to 10 s each on one H100.", "PBE0 band edges, in the primitive cell (2 atoms): 5 s on 32 vCPUs (AMD EPYC)."]}